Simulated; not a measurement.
{"material": "amorphous WO₃", "defect": "N in place of O", "method": "These results are calculated by density functional theory, in the hybrid HSE06 unless a key names another functional. The film is modelled by 6 periodic cells, with no surface, which were chosen from 7 for a low energy and a wide gap. First the learned potential PET-MAD-S 1.6 quenched them from the melt at about 70 K/ps, with springs to keep hot anions from pairing. r²SCAN then aged each by keeping whichever of over 100 local disturbances lowered it, and r²SCAN+rVV10 relaxed it to zero stress. Plain r²SCAN then relaxed its atoms once more. Each site is a random O atom of a cell. The film only relaxes about the defect, and isn't melted or annealed with it, so an impurity that was there during growth may be bonded otherwise. Our plane-wave PAW DFT code relaxed each charge at fixed volume and spin, first in r²SCAN (500 eV) from distorted starts and from the neighbouring charges' structures, and then in HSE06 (450 eV) from the best of those, at Γ. Spin–orbit coupling and zero-point motion are left out. Charged cells have Kumagai and Oba's correction, and vertical levels that of Gake et al., both in our own code, with the film's dielectric constants from perturbation theory in r²SCAN, at Γ in one to three of its cells.", "known_error": "In our tests, mostly on vacancies, H and main-group guests in oxides and nitrides, a site's thermodynamic level in HSE06 moved by 0.05 eV in VASP at the same structures (root mean square), by 0.2 in a cell four times as large, and by 0.2 with 60% more starts, which moved a mean of six sites by 0.1. Most hardly moved, and a few by 1 eV or more. Those starts moved HSE06's vertical levels by 0.4 eV, and formation energies in both HSE06 and r²SCAN by 0.2, apart from two sites in Si₃N₄. Where we compared them, HSE06's gaps of such cells lay from about 1.5 eV under measured ones (SiO₂ and AlN) to about 1 over (Nb₂O₅), so whether a level near an edge is in a real film's gap isn't settled.", "check_against_measurements": "In HSE06, eleven vertical levels in amorphous oxides were 0.9 eV from measured absorption, photoemission and detrapping energies (root mean square), which misses our bar of 0.6, though an absorption also has the attraction that these leave out. The error in a change was 1.2 eV, against 2.1 for predicting none. HSE06's thermodynamic levels in two silicate glasses failed against redox potentials in melts: under 80% of pairs were in order, and changes were worse than predicting none. A melt compensates each charge and these cells don't, and the errors follow the defect's charge, by about 1 eV for each unit.", "definitions": "A level is the Fermi level at which two relaxed charges are equal in energy, whatever barrier lies between them. A vertical level keeps the atoms of its first charge, and has no attraction between electron and hole. Each method's edges are its own highest filled and lowest empty levels of the same cell with nothing added. They can be tail states, and they and the film's own traps can lie on the miscoordinated atoms that a fast quench leaves. U is the level at which a charge gains an electron less that at which it loses one. It is given only at sites where every carrier is on or beside the defect, so its mean needn't be the difference of the mean levels. A carrier counts as spread if under about half of it lies in a sphere of 15 atoms' volume. So small a cell can't hold a shallow, hydrogen-like state. A state with no unpaired electron is spin-restricted. Each method has its own state of each charge, which is the lowest that it found, except that one with a spread carrier has to be 0.7 eV lower to count, and one with a carrier trapped elsewhere 0.5 eV. Charges that weren't tried can be lower, as the film itself can trap further carriers. A bond is any contact within 0.45 Å of the covalent radii's sum that no third atom bridges at over 80°. Formation energies have the Fermi level at the method's own valence edge, and exchange atoms with N₂ molecules and O₂ molecules. They leave out what the glass itself gained, where undoing the defect shows a gain. An atom's spin or share is that in its Voronoi cell.", "charges_tried": ["+1", "0", "−1"], "site": "5 of 6", "place_angstrom": [8.01, 3.16, 5.9], "bonds_of_the_O_that_was_there_in_r2scan": "W at 1.68 Å", "the_host_cells_atoms_by_number_of_bonds_in_r2scan": {"O": {"1": 19, "2": 59, "3": 2, "4": 1}, "W": {"4": 2, "5": 11, "6": 14}}, "structure_before_relaxing_made_from_the_r2scan_host": {"lattice_angstrom": [[13.374, -1.443, -0.63], [-1.447, 11.248, -0.849], [-0.595, -0.816, 14.211]], "positions_angstrom": {"O1": [7.93, -0.95, 10.58], "O2": [1.66, 8.28, 4.82], "O3": [2.89, 4.2, 7.18], "O4": [11.06, 7.32, 10.98], "O5": [3.67, 4.47, -1.03], "O6": [5.8, 1.0, 13.65], "O7": [8.21, 0.71, 8.37], "O8": [-0.3, 8.32, -0.33], "O9": [2.09, 5.77, 5.51], "O10": [-0.54, 13.14, 4.36], "O11": [12.19, 4.43, -0.32], "O12": [3.42, 1.21, 6.12], "O13": [3.46, 5.69, 9.43], "O14": [5.84, 3.75, 13.63], "O15": [7.84, 7.04, 8.69], "O16": [6.9, 5.35, 4.56], "O17": [5.08, 8.54, 5.08], "O18": [1.64, 6.69, -0.65], "O19": [-0.4, 6.8, 5.9], "O20": [3.27, 6.13, 12.15], "O21": [5.88, 5.68, 10.24], "O22": [7.92, 1.1, 1.67], "O23": [0.51, 3.39, 12.7], "O24": [0.62, 9.84, 10.34], "O25": [-3.66, 6.85, 10.05], "O26": [6.2, 7.37, 2.68], "O27": [7.21, 4.53, 8.21], "O28": [2.78, 0.08, 9.19], "O29": [3.03, 1.44, 2.77], "O30": [1.18, 8.39, 12.4], "O31": [1.45, 4.8, 10.67], "O32": [3.33, 8.43, 0.15], "O33": [3.04, 2.9, 9.39], "O34": [4.44, 5.93, 4.45], "O35": [-1.07, 6.34, 11.54], "O36": [5.82, 9.74, 0.2], "O37": [1.35, 10.52, 0.43], "O38": [5.23, 7.59, 11.85], "O39": [3.17, 3.33, 4.43], "O40": [10.3, -0.29, 13.79], "O41": [6.89, 9.04, 7.17], "O42": [3.28, 7.71, 6.97], "O43": [6.28, 10.46, 12.46], "O44": [9.88, 5.69, 12.91], "O45": [1.31, 8.28, 1.88], "O46": [0.8, 8.83, 7.28], "O47": [7.24, 1.49, 10.84], "O48": [0.71, 10.76, 3.5], "O49": [3.08, -0.27, 13.44], "O50": [-1.12, 8.32, 9.1], "O51": [8.71, 9.03, 11.07], "O52": [9.65, 8.48, 6.99], "O53": [9.69, 0.83, 11.44], "O54": [10.35, 3.34, 11.51], "O55": [5.14, 7.86, 8.94], "O56": [5.92, 6.74, 6.68], "O57": [3.69, 9.47, 12.51], "O58": [5.3, 1.23, 9.15], "O59": [9.88, 8.29, 13.41], "O60": [4.44, -0.23, 11.14], "O61": [8.25, 2.56, 13.21], "O62": [5.25, 0.45, 1.33], "O63": [0.55, 3.44, 8.47], "O64": [4.39, 2.77, 0.71], "O65": [1.24, 6.07, 7.99], "O66": [1.91, 1.93, 0.27], "O67": [0.2, -0.36, 9.06], "O68": [4.63, 2.32, 11.52], "O69": [2.16, 1.4, 11.48], "O70": [-0.5, 0.79, 12.27], "O71": [8.54, 5.88, 6.47], "O72": [5.73, 7.0, 0.08], "O73": [8.07, 6.54, 11.33], "O74": [2.95, 8.22, 10.38], "O75": [3.34, 9.81, 3.1], "O76": [7.71, 7.84, 4.97], "O77": [7.95, 3.98, 10.74], "O78": [5.28, 4.11, 6.17], "O79": [11.86, 4.17, 8.28], "O80": [4.6, 10.06, 7.61], "W81": [3.67, 4.66, 5.5], "W82": [8.65, 2.47, 11.57], "W83": [4.74, 2.51, 13.33], "W84": [8.14, 7.74, 6.88], "W85": [-2.12, 6.05, 13.2], "W86": [4.94, 8.34, 6.91], "W87": [11.49, 5.44, 9.33], "W88": [2.47, 1.43, 4.72], "W89": [1.18, 7.13, 6.41], "W90": [7.0, 0.33, 0.49], "W91": [0.9, 1.63, 12.73], "W92": [4.37, 6.98, 10.23], "W93": [9.6, 7.51, 11.92], "W94": [9.35, -0.67, 12.45], "W95": [2.31, 9.73, 11.35], "W96": [3.53, 1.15, 1.07], "W97": [1.75, 9.27, 3.33], "W98": [6.15, 7.06, 4.34], "W99": [7.21, 4.58, 6.31], "W100": [3.75, 1.37, 10.01], "W101": [1.88, 4.44, 8.73], "W102": [7.6, 5.56, 9.77], "W103": [1.95, 4.88, 12.42], "W104": [5.0, 8.32, -0.67], "W105": [-0.01, 9.82, 8.62], "W106": [1.42, 8.78, -0.11], "W107": [7.07, 0.12, 9.47], "N108": [8.01, 3.16, 5.9]}}, "gap_in_hse06_ev": 3.59, "gap_in_r2scan_ev": 2.62, "levels": [{"charges": "+1/0", "above_valence_edge_in_hse06_ev": 3.61, "below_conduction_edge_in_hse06_ev": -0.02, "above_valence_edge_in_r2scan_ev": 2.8, "notes_on_hse06": ["Here it lies above the conduction edge, so charge 0 is at best metastable."]}, {"charges": "0/−1", "above_valence_edge_in_hse06_ev": 2.05, "below_conduction_edge_in_hse06_ev": 1.54, "above_valence_edge_in_r2scan_ev": 1.33}, {"charges": "+1/−1", "above_valence_edge_in_hse06_ev": 2.83, "below_conduction_edge_in_hse06_ev": 0.76, "above_valence_edge_in_r2scan_ev": 2.06}], "vertical_levels": [{"from_charge": "0", "to_charge": "+1", "above_valence_edge_in_hse06_ev": 0.33, "below_conduction_edge_in_hse06_ev": 3.26}, {"from_charge": "0", "to_charge": "−1", "above_valence_edge_in_hse06_ev": 3.57, "below_conduction_edge_in_hse06_ev": 0.02}, {"from_charge": "−1", "to_charge": "0", "above_valence_edge_in_hse06_ev": 0.7, "below_conduction_edge_in_hse06_ev": 2.89}], "u_by_charge_in_hse06_ev": {"0": -1.56}, "states_in_hse06": [{"charge": "+1", "unpaired_electrons": 0, "carriers": "on or beside the defect", "lowest_of_the_charges_tried_at_fermi_levels": "below 2.83 eV", "formation_energy_in_hse06_ev": 1.7, "formation_energy_in_r2scan_ev": 2.46, "correction_included_in_hse06_ev": 0.06, "bonds_of_the_added_N": "O at 1.25, W at 1.73 Å", "new_bonds_between_anions": ["O7–N108 at 1.26 Å"], "other_minima": [{"uncorrected_energy_over_this_in_hse06_ev": 1.2, "unpaired_electrons": 0}], "unpaired_electrons_tried_in_either_method": [0, 2], "starts": {"HSE06": 2, "r²SCAN": 16}, "largest_force_ev_per_angstrom": 0.038, "relaxed_positions_of_atoms_that_moved_over_0.15_angstrom": {"O1": [7.16, -0.46, 10.32], "O3": [2.61, 4.16, 7.16], "O4": [10.85, 7.31, 10.98], "O5": [4.07, 4.67, -1.0], "O7": [7.3, 1.3, 6.94], "O10": [-0.94, 12.99, 3.84], "O12": [2.74, 1.26, 6.19], "O14": [6.19, 3.67, 13.62], "O15": [7.8, 6.78, 8.79], "O16": [6.85, 4.74, 4.75], "O17": [5.39, 8.11, 4.9], "O21": [5.8, 5.77, 10.47], "O23": [1.01, 3.18, 12.94], "O25": [-3.78, 6.7, 10.19], "O26": [6.52, 6.54, 2.63], "O27": [6.84, 4.38, 8.58], "O29": [3.24, 1.41, 2.88], "O31": [1.57, 4.76, 10.8], "O34": [4.46, 5.62, 4.39], "O38": [5.16, 7.81, 11.8], "O39": [2.79, 3.32, 4.42], "O40": [10.56, 0.21, 13.72], "O41": [7.13, 8.61, 7.09], "O42": [3.48, 7.88, 6.85], "O43": [6.46, 10.5, 12.61], "O44": [9.89, 5.52, 12.89], "O47": [8.28, 1.64, 9.35], "O49": [2.82, -0.08, 13.39], "O51": [8.64, 9.19, 11.38], "O52": [9.85, 7.72, 6.99], "O53": [9.96, 0.52, 11.0], "O54": [10.47, 3.18, 11.4], "O56": [5.91, 6.39, 6.7], "O57": [3.58, 9.65, 12.52], "O59": [9.85, 8.03, 13.57], "O61": [8.33, 1.58, 12.48], "O63": [0.47, 3.6, 8.71], "O66": [1.9, 1.91, 0.62], "O68": [4.9, 2.34, 11.51], "O69": [2.4, 1.52, 11.47], "O70": [-0.14, 0.66, 12.48], "O71": [8.42, 5.29, 6.74], "O73": [8.02, 6.48, 11.49], "O76": [7.9, 7.18, 4.97], "O77": [7.93, 3.77, 10.88], "O78": [4.91, 3.88, 6.29], "O79": [11.73, 4.28, 8.23], "O80": [5.13, 10.12, 6.98], "W81": [3.46, 4.58, 5.46], "W82": [8.96, 2.27, 11.01], "W83": [4.97, 2.58, 13.29], "W84": [8.27, 7.17, 6.85], "W86": [5.2, 8.16, 6.71], "W88": [2.15, 1.39, 4.61], "W91": [1.28, 1.38, 13.01], "W93": [9.45, 7.56, 11.99], "W94": [9.5, -0.34, 12.55], "W96": [3.66, 1.19, 1.17], "W98": [6.33, 6.44, 4.29], "W99": [6.81, 4.21, 6.66], "W100": [3.64, 1.44, 10.1], "W102": [7.49, 5.45, 9.94], "W103": [2.11, 4.84, 12.5], "W107": [6.92, 0.37, 8.85], "N108": [7.24, 2.53, 6.72]}}, {"charge": "0", "unpaired_electrons": 1, "carriers": "on or beside the defect", "formation_energy_in_hse06_ev": 5.31, "formation_energy_in_r2scan_ev": 5.26, "bonds_of_the_added_N": "W at 1.77 Å", "atoms_with_most_spin": [{"atom": "N108", "spin": 0.83}, {"atom": "O27", "spin": 0.14, "from_the_added_atom_angstrom": 2.8, "bonds": "W at 1.82, W at 2.03 Å"}], "other_minima": [{"uncorrected_energy_over_this_in_hse06_ev": -0.39, "unpaired_electrons": 1, "carriers": "some trapped elsewhere in the film"}], "unpaired_electrons_tried_in_either_method": [1], "starts": {"HSE06": 2, "r²SCAN": 18}, "largest_force_ev_per_angstrom": 0.021, "relaxed_positions_of_atoms_that_moved_over_0.15_angstrom": {"O4": [11.1, 7.69, 11.39], "O10": [-0.67, 13.11, 4.25], "O12": [3.2, 1.16, 6.15], "O21": [5.99, 5.79, 10.15], "O25": [-3.55, 6.97, 10.01], "O40": [10.28, -0.1, 13.95], "O50": [-0.99, 8.21, 9.12], "O51": [8.64, 9.11, 11.33], "O52": [9.65, 8.55, 6.78], "O59": [9.69, 8.31, 13.72], "O61": [8.13, 2.73, 13.08], "O73": [8.2, 6.59, 11.26], "O77": [8.03, 4.03, 10.55], "O79": [11.86, 4.0, 8.28], "W84": [8.17, 7.76, 6.72], "W93": [9.59, 7.61, 12.18], "W94": [9.35, -0.55, 12.63], "W102": [7.71, 5.71, 9.74]}}, {"charge": "−1", "unpaired_electrons": 0, "lowest_of_the_charges_tried_at_fermi_levels": "above 2.83 eV", "formation_energy_in_hse06_ev": 7.36, "formation_energy_in_r2scan_ev": 6.59, "correction_included_in_hse06_ev": 0.05, "bonds_of_the_added_N": "W at 1.66 Å", "unpaired_electrons_tried_in_either_method": [0, 2], "starts": {"HSE06": 2, "r²SCAN": 10}, "largest_force_ev_per_angstrom": 0.017, "relaxed_positions_of_atoms_that_moved_over_0.15_angstrom": {"O10": [-0.76, 13.1, 4.08], "O12": [3.07, 1.19, 6.11], "O39": [3.03, 3.3, 4.42], "O47": [7.31, 1.57, 10.68], "O59": [9.67, 8.26, 13.45], "O78": [5.21, 3.98, 6.09], "W88": [2.29, 1.41, 4.62]}}]}